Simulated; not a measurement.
{"formula": "ZnSiN2", "space_group": "Pna2_1", "property": "the gap in a hybrid made for molecules, with unscreened exchange at long range", "method": {"name": "a long-range corrected hybrid, starting from the crystal as relaxed in r²SCAN", "program": "dft", "settings": {"hybrid": "CAM-B3LYP"}, "run_in": "CAM-B3LYP", "as_run": ["The DFT code calculated the crystal as relaxed in r²SCAN, with no atom moved, in CAM-B3LYP, which has 19% exact exchange at short range and 65% at long range, with parameters fitted to molecules."], "in_general": "CAM-B3LYP (Yanai et al., 2004) and LC-ωPBE (Vydrov and Scuseria, 2006) lack a crystal's screening. Spin–orbit coupling and zero-point motion are left out. Allowing for those, in our tests CAM-B3LYP's gaps were 1 to 3 eV too wide in semiconductors and main-group oxides, and LC-ωPBE's 4 to 5, reaching 5 and 7 with partly filled d shells. CAM-B3LYP was within about 1 eV in alkali halides and alkaline-earth fluorides. The DFT code gives the levels and the moments. Our own scripts find the band edges, taking levels between the k-mesh's points from a like hybrid of shorter range."}, "notes": ["The DFT code calculated the crystal as relaxed in r²SCAN, with no atom moved, in CAM-B3LYP, which has 19% exact exchange at short range and 65% at long range, with parameters fitted to molecules."], "values": {"band_gap_by_CAM-B3LYP_in_eV": 8.14}, "structure": {"cell": {"a": 5.235, "b": 6.254, "c": 5.022}, "sites": [["Zn", "4a", 0.0836, 0.1245, 0], ["Si", "4a", 0.0727, 0.6251, 0.001], ["N", "4a", 0.0555, 0.5988, 0.3469], ["N", "4a", 0.1077, 0.1519, 0.4055]], "relaxed_in": "r²SCAN", "starting_structure": "a calculated one from the Materials Project"}, "notes_on_the_results": {"notes": ["Band gap (CAM-B3LYP): 8.14 eV, indirect, from the zone-boundary point k = (0, 0.5, 0.5) to Γ. The least direct gap is 8.44 eV, at Γ. r²SCAN's own gap is 3.87 eV, and its least direct gap is 4.15 eV. Here k is in the reciprocal axes of the conventional cell."]}, "run_times": {"this_calculation": ["CAM-B3LYP single point (16 atoms, 36 k-points): 24 s on 16 vCPUs (AMD EPYC).", "The DFT code, double-range-separated hybrid single point with band energies (16 atoms, 36 k-points, bands at 8 k-points): 50 s on 16 vCPUs (AMD EPYC).", "Together these used 20 vCPU-minutes."]}}